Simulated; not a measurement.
{"formula": "MgZr5N6", "space_group": "C2/m", "property": "dilute substitutional solute", "of": {"solute": "Cu"}, "method": {"name": "r²SCAN supercell, relaxed in a fixed cell and corrected for its strain", "program": "dft", "known_error": "In pure non-magnetic metals, plain r²SCAN missed 22 measured heats of solution by 0.13 eV on average and up to 0.5, 32 changes of volume by 0.6 Å³ and up to 3.8, with transition metals' the worst, and 18 bindings with a vacancy by 0.07 eV and up to 0.2, and all three heats at saturation were 0.3 to 0.7 eV too high; no compound was checked."}, "notes": ["One atom of Cu took the place of one of Mg or Zr or N in a supercell of 72 atoms that repeats every 9.7 Å, and the atoms were relaxed in the fixed cell. Each of six unlike sites was calculated.", "An element's sites are numbered in the order in which the structure lists them."], "structure": {"cell": {"a": 5.576, "b": 9.67, "c": 5.575, "beta": 109.55}, "sites": [["Mg", "2a", 0, 0, 0], ["Zr", "2d", 0, 0.5, 0.5], ["Zr", "4g", 0, 0.3342, 0], ["Zr", "4h", 0, 0.1628, 0.5], ["N", "4i", 0.2463, 0, 0.7557], ["N", "8j", 0.2479, 0.1648, 0.2499]], "relaxed_in": "r²SCAN", "starting_structure": "a calculated one from the Alexandria database"}, "values": {"replaces": "Mg", "heat_of_solution_from_its_element_eV": 1.28, "chemical_potential_of_the_replaced_atom_for_that_heat_from_its_element_eV": -1.76, "heat_of_solution_at_saturation_eV": 1.28, "change_of_volume_Å3_per_solute_atom": 1.7}, "ground_state": {"method": "r²SCAN", "program": "dft", "energy_above_hull_meV_per_atom": 17, "magnetic_order": "none"}, "notes_on_the_results": {"notes": ["Its heat of solution on Mg is 1.28 eV, counted from fcc Cu (space group Fm-3m). That is for the growth of the host that favours the solute most, with a chemical potential, counted from the element at 0 K, of −1.76 eV for Mg, in equilibrium with N₂ gas at 1000 K and 1 bar, solid ZrN from our own calculations and solid MgZr₃N₄ from our own calculations. The heat would be 1.39 eV on Zr1, 1.39 eV on Zr3, 1.61 eV on Zr2, 3.70 eV on N2 and 3.79 eV on N1, in the growth that favours each. So those differences needn't be site preferences. The Cu prefers the site of Mg to that of Zr1 by 0.10 eV where the host is grown poorest in Mg or Zr or N. None of the compounds of Cu that were calculated would form first in that growth, so the heat at saturation is the same. The higher the heat at saturation, the less dissolves.", "With the Cu on Mg, relaxing moves the nearest atoms: 6 N by 0.08 Å outwards. The Cu ends 0.49 Å off the site, and as nearest neighbours has 6 N at 2.09 to 2.67 Å. By the cell's stress and the host's bulk modulus, each atom of Cu would swell the crystal by 1.7 Å³, or 14% of a mean atom's volume. The Cu has next to no moment.", "On Zr1 the Cu would change the volume by −1.0 Å³, and has 6 N at 2.11 to 2.69 Å. On Zr3 it would change the volume by −1.2 Å³, and has 6 N at 2.08 to 2.70 Å. On Zr2 it would change the volume by −0.5 Å³, and has 6 N at 2.06 to 2.74 Å. On N2 it would change the volume by +11.4 Å³, and has 1 Mg at 2.37 Å and 5 Zr at 2.42 to 2.45 Å.", "No site between the atoms was calculated. Each cell was relaxed again after the Cu had been pushed 0.3 Å off its place, so that no symmetry could hold it. That lowered the cell's energy by 0.10 eV for the lone Cu on Mg and 0.07 eV for the lone Cu on Zr1, and the results above are for those forms. A lower form may still have been missed. Zero-point motion and the entropy of vibrations are left out."]}, "run_times": {"this_property": ["Choice of a supercell: 3 s on 16 vCPUs (Intel Xeon).", "r²SCAN single point, 8 runs: from 80 s (12 atoms, 1,080 k-points) to 6.9 min (72 atoms, 24 k-points, spin-polarised) on 4 vCPUs, summing to 23 min.", "r²SCAN single point, 7 runs (72 atoms): from 39 s (24 k-points, spin-polarised) to 5.2 min (180 k-points) on 16 vCPUs, summing to 17 min.", "r²SCAN single point, 4 runs (72 atoms, 180 k-points): 8 to 11 s each on one H100 GPU, summing to 36 s.", "r²SCAN relaxation in a fixed cell, 5 runs (72 atoms, 24 k-points): from 5 s (5 steps) to 7 s (9 steps) on one H100 GPU, summing to 30 s.", "r²SCAN relaxation in a fixed cell, 15 runs (72 atoms, 24 k-points): from 15 s (4 steps) to 1.7 min (6 steps) on 16 vCPUs, summing to 14 min.", "Together these used 9.7 vCPU-hours and 66 s of an H100.", "Its runs, timed or not, include those on the perfect crystal, but not any shared ones behind its elements' energies and its competing phases."]}}